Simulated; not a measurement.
{"material": "HfSSe (Se–Hf–S from the bottom) on HfS₂, parallel", "series": ["One layer on HfS₂, parallel, on a common lattice: the upper layer changes", "HfSSe (Se–Hf–S from the bottom) on one layer, parallel, on a common lattice: the lower layer changes"], "method": "Plane-wave PAW DFT in VASP, with static nuclei and a dipole correction, for a free-standing stack. It's relaxed in r²SCAN+rVV10 at 380 eV and 12×12 k-points, and again in each of rev-vdW-DF2, optB86b-vdW and LDA, on that method's own lattice. The layers are strained to one lattice, at which their tensions cancel, so there is no moiré. HSE06-D3(BJ) gives single points on the r²SCAN+rVV10 structures, at 350 eV and 9×9 k-points. Levels are generalised Kohn–Sham ones, on the mesh and the lines of symmetry, or for HSE06 on its mesh and at the main method's edges and valleys. Spin–orbit coupling is left out unless it's named, and starts with spin were tried in r²SCAN+rVV10. Each layer's type of structure is assumed, and it may never have been made in that form. The whole upper layer is shifted along the cell's long diagonal, and at each shift only its mean place in the plane is held. Each stacking keeps its symmetry, which in the hollows is threefold. Barriers and stresses are read from a Fourier series through those energies and slopes. Real bilayers switch by moving their walls, so the barrier gives no coercive field. The FFT grids are set by hand, so that compared runs share them, and VASP warns wherever one is under its accurate size.", "definitions": "In the eclipsed stacking the facing anions lie over each other, and the hollow ones are a third and two thirds of the cell's long diagonal from it. A stacking's letters are its planes' sites from the bottom, with capitals for the anions and a space between layers. Two layers are parallel if the sites run the same way from the first plane of each to its second. The binding energy is against the layers alone on the same lattice, per area of one interface, and a spacing is between the facing planes of atoms. The potential's step is the electrostatic potential in the vacuum above less that below, and so is positive where the dipole points up. An electron's vacuum level is that much higher below than above. The polarisation is the dipole per area, which is ε₀ times the step. The moved electrons are those that cross the middle of a gap as the layers are put together.", "known_errors": ["Against measurements, r²SCAN+rVV10's mean absolute error, as a share of their mean, is 16% for the steps of BN's and four dichalcogenides' parallel stacks of 2 to 6 layers (chiefly Wang et al., arXiv:2108.07659, and Cao et al., arXiv:2407.20303; 14 values, mostly too low; 18% in changes between like cases, with 13 of 16 the right way; mark met); 2.8% for a BN bilayer's steps up to 1.7 GPa (arXiv:2609.30491; 5 values, mostly too high; 13% in changes between like cases, with 10 of 10 the right way; mark met); 6% for the splittings at K between the layers of WSe₂ (2 values; 36% in changes between like cases, with 1 of 1 the right way; mark met); 7% for bilayers' shear modes (10 values, mostly too low; 29% in changes between like cases, with 4 of 4 the right way; mark met); 6% for their breathing modes (7 values, mostly too low; 48% in changes between like cases, with 5 of 5 the right way; mark met); 51% for a shear wall's width in WS₂ (Weston et al., arXiv:1911.12664, who don't define it; 1 value, too high; mark missed); 0.3% for hexagonal layers' lattice constants, against their bulk crystals' (11 values, mostly too high; 2.2% in changes between like cases, with 53 of 53 the right way; mark met); 1.6% for the distances between layers' middles, against their bulk crystals' (13 values, mostly too high; 3.4% in changes between like cases, with 67 of 67 the right way; mark met). The marks are our own, and were set beforehand.", "Barriers and binding energies weren't checked against measurements. In an early sample of these bilayers, the bridge's energy differs from the RPA's by 6% (40 cases, and 30% at worst) in r²SCAN+rVV10, and by 77% (40 cases, mostly above, and 124% at worst) in HSE06-D3(BJ). Neither the RPA nor HSE06-D3(BJ) has its own spacings, on which that energy depends steeply.", "The LDA has no long-range dispersion. Its binding energies in an early sample of bilayers differ from r²SCAN+rVV10's by 34% (144 cases, mostly below, and 50% at worst).", "In an early sample, Quantum ESPRESSO differs from VASP by 7% (47 cases, mostly below, and at worst −9.9 against +1.9 mV) in the step, and 11% (56 cases, mostly below, and 18% at worst) in the bridge's energy. Each such percentage is the sum of the differences' sizes over the sum of the values'. A later case can differ by more than the sample's worst.", "A Janus layer's own step differs between the codes through Quantum ESPRESSO's potentials, which were made for PBE. In one MoSSe layer its step is 11% under VASP's with PseudoDojo's and 5% over with SG15's, while harder potentials move VASP's by under 2%.", "Band edges and gaps weren't checked against measurements. These methods' gaps, HSE06's included, are usually under a free layer's quasiparticle gap."], "layers_from_the_bottom": [{"layer": "HfS₂", "structure": "octahedral (T)", "r²SCAN+rVV10": {"own_lattice_constant_A": 3.627, "strain_percent": 0.8, "size_of_its_own_step_V": 0.0}}, {"layer": "HfSSe (Se–Hf–S from the bottom)", "structure": "octahedral (T)", "r²SCAN+rVV10": {"own_lattice_constant_A": 3.687, "strain_percent": -0.83, "size_of_its_own_step_V": 0.04}}], "symmetry": "The two hollow stackings aren't related by symmetry, so they can differ in energy, and their dipoles needn't be opposite.", "lattice_constant_A": {"r²SCAN+rVV10": 3.656, "rev-vdW-DF2": 3.645, "optB86b-vdW": 3.64, "LDA": 3.591}, "binding_energy_in_the_lower_hollow_meV_per_A2": {"r²SCAN+rVV10": 17.38, "LDA": 13.17}, "stackings": {"first hollow": {"sites": "AbC AbC", "spacing_A": {"r²SCAN+rVV10": 3.08, "rev-vdW-DF2": 2.986, "optB86b-vdW": 2.996, "LDA": 2.828}, "potential's_step_mV": {"r²SCAN+rVV10": 22.5, "rev-vdW-DF2": -7.3, "optB86b-vdW": -13.3, "LDA": 21.6, "HSE06-D3(BJ)": 9.4}, "upward_force_left_on_the_upper_layer_eV_per_A_per_cell": {"HSE06-D3(BJ)": -0.113}, "electrons_moved_up_1e12_per_cm2": {"r²SCAN+rVV10": [0.06]}, "shear_mode_of_rigid_layers_per_cm": {"r²SCAN+rVV10": 15.8, "rev-vdW-DF2": 16.8, "optB86b-vdW": 16.6, "LDA": 18.5}, "breathing_mode_of_rigid_layers_per_cm": {"r²SCAN+rVV10": 30.1, "rev-vdW-DF2": 31.5, "optB86b-vdW": 31.0, "LDA": 34.5}, "gap_eV": {"r²SCAN+rVV10": 0.979, "rev-vdW-DF2": 0.524, "optB86b-vdW": 0.515, "LDA": 0.333, "HSE06": 1.374}, "valence_and_conduction_edges_against_the_vacuum_above_eV": {"r²SCAN+rVV10": [-6.054, -5.075], "rev-vdW-DF2": [-5.855, -5.33], "optB86b-vdW": [-5.813, -5.299], "LDA": [-5.744, -5.411], "HSE06": [-6.275, -4.901]}, "their_places": {"r²SCAN+rVV10": ["Γ, with 0% and 100% on the layers from the bottom", "M, with 74% and 26% on the layers from the bottom"], "rev-vdW-DF2 with spin–orbit coupling": ["Γ, with 0% and 100% on the layers from the bottom", "M, with 89% and 11% on the layers from the bottom"], "HSE06": ["Γ, with 0% and 100% on the layers from the bottom", "M, with 76% and 24% on the layers from the bottom"]}}, "second hollow": {"sites": "AbC BcA", "energy_over_the_first_hollow_meV_per_cell": {"r²SCAN+rVV10": 20.22, "optB86b-vdW": 25.94, "LDA": 38.65, "HSE06-D3(BJ)": 32.69}, "spacing_A": {"r²SCAN+rVV10": 3.217, "rev-vdW-DF2": 3.144, "optB86b-vdW": 3.149, "LDA": 3.032}, "potential's_step_mV": {"r²SCAN+rVV10": 52.3, "rev-vdW-DF2": 26.2, "optB86b-vdW": 18.7, "LDA": 67.5, "HSE06-D3(BJ)": 39.3}, "upward_force_left_on_the_upper_layer_eV_per_A_per_cell": {"HSE06-D3(BJ)": -0.109}, "electrons_moved_up_1e12_per_cm2": {"r²SCAN+rVV10": [-0.54]}, "shear_mode_of_rigid_layers_per_cm": {"r²SCAN+rVV10": 10.4, "rev-vdW-DF2": 9.9, "optB86b-vdW": 10.0, "LDA": 8.4}, "breathing_mode_of_rigid_layers_per_cm": {"r²SCAN+rVV10": 28.6, "rev-vdW-DF2": 29.4, "optB86b-vdW": 29.2, "LDA": 29.9}, "gap_eV": {"r²SCAN+rVV10": 0.933, "rev-vdW-DF2": 0.484, "optB86b-vdW": 0.476, "LDA": 0.272, "HSE06": 1.32}, "valence_and_conduction_edges_against_the_vacuum_above_eV": {"r²SCAN+rVV10": [-6.034, -5.101], "rev-vdW-DF2": [-5.828, -5.344], "optB86b-vdW": [-5.788, -5.312], "LDA": [-5.705, -5.433], "HSE06": [-6.256, -4.936]}, "their_places": {"r²SCAN+rVV10": ["Γ, with 0% and 100% on the layers from the bottom", "M, with 55% and 45% on the layers from the bottom"], "rev-vdW-DF2 with spin–orbit coupling": ["Γ, with 0% and 100% on the layers from the bottom", "M, with 68% and 32% on the layers from the bottom"], "HSE06": ["Γ, with 0% and 100% on the layers from the bottom", "M, with 55% and 45% on the layers from the bottom"]}}, "bridge": {"sites": "midway between the hollows", "energy_over_the_first_hollow_meV_per_cell": {"r²SCAN+rVV10": 23.24, "LDA": 33.75, "HSE06-D3(BJ)": 36.82}, "spacing_A": {"r²SCAN+rVV10": 3.236, "LDA": 3.021}, "potential's_step_mV": {"r²SCAN+rVV10": 41.1, "LDA": 59.3, "HSE06-D3(BJ)": 26.4}, "upward_force_left_on_the_upper_layer_eV_per_A_per_cell": {"HSE06-D3(BJ)": -0.108}}, "eclipsed": {"sites": "AbC CaB", "energy_over_the_first_hollow_meV_per_cell": {"r²SCAN+rVV10": 75.34, "optB86b-vdW": 78.33, "LDA": 77.29, "HSE06-D3(BJ)": 120.87}, "spacing_A": {"r²SCAN+rVV10": 3.668, "rev-vdW-DF2": 3.566, "optB86b-vdW": 3.568, "LDA": 3.458}, "potential's_step_mV": {"r²SCAN+rVV10": 47.3, "rev-vdW-DF2": 33.2, "optB86b-vdW": 25.8, "LDA": 83.7, "HSE06-D3(BJ)": 28.7}, "upward_force_left_on_the_upper_layer_eV_per_A_per_cell": {"HSE06-D3(BJ)": -0.098}}}, "sliding_between_the_hollows": {"change_in_the_step_from_the_first_to_the_second_mV": {"r²SCAN+rVV10": 29.8, "rev-vdW-DF2": 33.6, "optB86b-vdW": 32.0, "LDA": 45.9, "HSE06-D3(BJ)": 29.9}, "half_the_change_in_polarisation_pC_per_m": {"r²SCAN+rVV10": 0.132, "rev-vdW-DF2": 0.149, "optB86b-vdW": 0.142, "LDA": 0.203, "HSE06-D3(BJ)": 0.132}, "methods_agree_on_that_change's_sign": "yes", "methods_agree_on_the_lower_hollow": "yes", "barrier_from_the_lower_hollow_meV_per_cell": {"r²SCAN+rVV10": 24.89, "LDA": 39.93}, "barrier_from_the_lower_hollow_meV_per_A2": {"r²SCAN+rVV10": 2.15, "LDA": 3.576}, "barrier_from_the_higher_hollow_meV_per_cell": {"r²SCAN+rVV10": 4.67, "LDA": 1.28}, "largest_shear_stress_out_of_the_lower_hollow_MPa": {"r²SCAN+rVV10": 427.0, "optB86b-vdW": 487.0, "LDA": 635.0}}, "r²SCAN+rVV10_along_the_long_diagonal": {"shift_from_the_eclipsed_stacking_A": [0.0, 1.055, 2.111, 2.638, 3.166, 3.694, 4.222, 5.277], "energy_meV_per_cell": [75.34, 48.22, 0.0, 11.11, 23.24, 23.94, 20.22, 51.32], "spacing_A": [3.668, 3.427, 3.08, 3.152, 3.236, 3.241, 3.217, 3.454], "potential's_step_mV": [47.3, 45.0, 22.5, 30.3, 41.1, 48.7, 52.3, 48.1]}, "r²SCAN+rVV10_structure_in_the_first_hollow": {"cell_A": [[3.1662, -1.828, 0.0], [3.1662, 1.828, 0.0], [0.0, 0.0, 24.0]], "fractional_positions": {"S": "0.0000 0.0000 0.3135; 0.6667 0.6667 0.4323; 0.6667 0.6667 0.6865", "Hf": "0.3333 0.3333 0.3729; 0.3333 0.3333 0.6281", "Se": "0.0000 0.0000 0.5606"}}, "run_times": ["r²SCAN+rVV10 relaxation in VASP, 13 runs (3 to 6 atoms): 47 to 477 s each on 8 vCPUs (AMD EPYC, Intel Xeon).", "r²SCAN+rVV10 relaxation in VASP, 8 runs (3 to 6 atoms): 103 to 488 s each on 16 vCPUs (AMD EPYC, Intel Xeon).", "r²SCAN+rVV10 single point and bands in VASP, 2 runs (6 atoms): 186 to 204 s each on 16 vCPUs (AMD EPYC, Intel Xeon).", "r²SCAN+rVV10 single points in VASP, 2 runs (6 atoms): 468 to 554 s each on 8 vCPUs (AMD EPYC, Intel Xeon).", "rev-vdW-DF2 relaxation in VASP, 18 runs (3 to 6 atoms): 34 to 864 s each on 8 vCPUs (AMD EPYC, Intel Xeon).", "rev-vdW-DF2 single point and bands in VASP, 2 runs (6 atoms): 212 to 217 s each on 8 vCPUs (AMD EPYC).", "rev-vdW-DF2 single point and bands with spin–orbit coupling in VASP, 2 runs (6 atoms): 246 to 312 s each on 16 vCPUs (AMD EPYC).", "rev-vdW-DF2 single points in VASP, 2 runs (6 atoms): 390 to 444 s each on 8 vCPUs (AMD EPYC).", "optB86b-vdW relaxation in VASP, 18 runs (3 to 6 atoms): 30 to 524 s each on 8 vCPUs (AMD EPYC, Intel Xeon).", "optB86b-vdW single point and bands in VASP, 2 runs (6 atoms): 85 to 184 s each on 8 vCPUs (AMD EPYC, Intel Xeon).", "optB86b-vdW single points in VASP, 2 runs (6 atoms): 336 to 640 s each on 8 vCPUs (AMD EPYC).", "LDA relaxation in VASP, 18 runs (3 to 6 atoms): 18 to 1,236 s each on 8 vCPUs (AMD EPYC, Intel Xeon).", "LDA single point and bands in VASP, 2 runs (6 atoms): 100 to 175 s each on 8 vCPUs (AMD EPYC).", "LDA single points in VASP, 2 runs (6 atoms): 236 to 264 s each on 8 vCPUs (AMD EPYC).", "HSE06-D3(BJ) single point in VASP, 4 runs (6 atoms): 653 to 1,075 s each on 32 vCPUs (AMD EPYC).", "r²SCAN+rVV10 single points with spin in VASP, 2 runs (6 atoms): 490 to 1,013 s each on 8 vCPUs (AMD EPYC).", "r²SCAN+rVV10 single points of the layers, together and alone, in VASP, 2 runs (6 atoms): 295 to 475 s each on 8 vCPUs (AMD EPYC)."]}